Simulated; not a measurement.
{"formula": "Eu5Pd2", "space_group": "C2/c", "property": "Bader charges", "method": {"name": "r²SCAN, with Bader's analysis of the density", "program": "our DFT code", "known_error": "In our tests on over 100 crystals, our DFT code's and VASP's mean charges of an element differed by 0.01 e in the median, and by about 0.3 e at most, in perchlorates, where our DFT code's match a calculation with all the electrons."}, "notes": ["Sites are numbered by element in the order of the structure's list, and are given only where an element's atoms differ by 0.05 e or more.", "A Bader charge is not an oxidation state: in a salt it's usually smaller, and in an alloy it also counts how the atoms share the space.", "Our own script averages the atoms' charges, and gives any maximum of the density on a bond between two like atoms of a non-metal or metalloid to those atoms.", "Electrons between the atoms, as in an electride, count as an atom's unless the density has a maximum there.", "The remaining notes are on the crystal's structure and ground state.", "r²SCAN puts Eu's filled 4f levels too high, which narrows the gap of a compound of divalent Eu or closes it, and its volume can be 5% too small.", "r²SCAN can choose the wrong magnetic order in a metal."], "structure": {"cell": {"a": 16.923, "b": 6.78, "c": 7.799, "beta": 97.28}, "sites": [["Eu", "4e", 0, 0.0809, 0.25], ["Eu", "8f", 0.0919, 0.3907, 0.9206], ["Eu", "8f", 0.2184, 0.0775, 0.3179], ["Pd", "8f", 0.1086, 0.2021, 0.5793]], "relaxed_in": "r²SCAN", "starting_structure": "a calculated one from the Materials Project"}, "values": {"mean_charges_e": {"Eu": 0.81, "Pd": -2.02}, "charges_of_unlike_sites_e": {"Eu1": 0.95, "Eu2": 0.83, "Eu3": 0.72}, "mean_basin_volumes_Å3": {"Eu": 29.0, "Pd": 38.4}}, "ground_state": {"method": "r²SCAN", "program": "our DFT code", "energy_above_hull_meV_per_atom": 0, "magnetic_order": "ferromagnetic"}, "run_times": {"this_property": ["Our DFT code, r²SCAN single point with Bader charges (14 atoms, 240 k-points, spin-polarised): 2.5 min on 16 vCPUs (AMD EPYC)."]}}